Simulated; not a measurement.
{"formula": "RbBiO2", "space_group": "C2/c", "property": "band gap's change with temperature", "method": {"name": "the non-adiabatic theory of Allen, Heine and Cardona, with r²SCAN's electrons and harmonic phonons from displaced atoms in a supercell", "program": "VASP 6.6.1, with our DFT code for the Born charges and the electronic permittivity; UPET 0.3.1 for the learned potentials; phonopy 4.13.0 to test the phonons; and our own scripts for the force constants, the longest polar waves and Fröhlich's estimate", "known_error": "In our tests on tetrahedral group IV, III–V and II–VI semiconductors, 12 slopes near 300 K were typically 12% off measurement, mostly too gentle, and 15 zero-point shifts 40% off (most against the values in Miglio et al., arXiv:2011.12765), mostly too large in size, but other crystals may err far more: in LiH the method missed nearly all of the gap's measured fall from 0 to 300 K."}, "notes": ["Each shift, and each change of the cell, is from the static crystal, whose atoms are at rest. A band edge's shift is positive upward in energy. The edges' wave vectors are the ground state's, and a real or warm crystal may order its valleys otherwise. Excitons, spin–orbit coupling and the phonons' anharmonicity are left out.", "The phonons were calculated in one supercell, of 128 atoms and with one wave vector for its electrons, and interpolated to a mesh of 12×12×12, with a correction for longer polar waves.", "A broadening of the levels by 20 meV leaves the polar phonons' part of the slope unsure by about 20%, and usually too steep.", "With Bi, spin–orbit coupling can change an edge and its shift.", "Fröhlich's binding, αħω, is what the field of the polar phonons alone would give a carrier at its band edge, and is only for comparison. Its mass is the square of the mean of √m over directions and over the edge's bands, a polar phonon's energy from the edge.", "A band edge's k is in the reciprocal vectors of the cell that is given."], "caution": "Some of these results are doubtful; see the notes after them.", "values": {"slope_at_300_K_meV_per_K": null, "zero_point_shift_meV": null, "shift_at_300_K_meV": null, "change_from_0_to_300_K_meV": null, "band_gap_at_300_K_in_r²SCAN_eV": null, "by_vibrations_at_a_fixed_lattice": {"slope_at_300_K_meV_per_K": -0.65, "zero_point_shift_meV": -313, "shift_at_300_K_meV": -427}, "valence_edge_at_a_fixed_lattice": {"at": "the zone-boundary point k = (0, 1, 0)", "slope_at_300_K_meV_per_K": 0.31, "zero_point_shift_meV": 173, "shift_at_300_K_meV": 225}, "conduction_edge_at_a_fixed_lattice": {"at": "the zone-boundary point k = (0, 1, 0)", "slope_at_300_K_meV_per_K": -0.34, "zero_point_shift_meV": -140, "shift_at_300_K_meV": -202}, "frohlich_coupling": {"hole": 4.5, "electron": 3.0}, "frohlich_binding_meV": {"hole": 189, "electron": 132}, "frohlich_mass_m_e": {"hole": 2.1, "electron": 0.94}, "mean_electronic_permittivity": 3.7, "mean_static_permittivity": 11.2, "mean_polar_phonon_meV": 43, "mean_phonon_meV": 27, "rms_displacement_along_one_axis_pm": {"O": {"0 K": 6.5, "300 K": 13.1}, "Rb": {"0 K": 5.1, "300 K": 13.3}, "Bi": {"0 K": 3.6, "300 K": 11.5}}}, "structure": {"cell": {"a": 8.089, "b": 8.503, "c": 5.982, "beta": 123.83}, "sites": [["Rb", "4e", 0, 0.1345, 0.25], ["Bi", "4e", 0, 0.5971, 0.25], ["O", "8f", 0.1818, 0.4403, 0.2149]], "relaxed_in": "r²SCAN", "starting_structure": "a calculated one from the Materials Project"}, "ground_state": {"method": "r²SCAN", "program": "our DFT code", "energy_above_hull_meV_per_atom": 0, "band_gap_eV": 2.44, "band_gap_with_spin_orbit_eV": 2.36, "magnetic_order": "none"}, "notes_on_the_results": {"notes": ["The crystal distorts, or has imaginary modes at rest or under a slight strain, in the learned potential PET-OMAD, which relaxes the structure in place of DFT.", "The thermal expansion is left out, since in the learned potential PET-MAD, which relaxes the structure in place of DFT, the crystal's phonons, averaged over its pulls and pushes, have an imaginary mode of 28i cm⁻¹.", "It may be unstable, or turn so under a slight strain, but a potential can also invent such a mode.", "Without the expansion there are no totals, and the values at a fixed lattice aren't those of a real crystal.", "Halving that mesh moves the shifts at 0 and 300 K by 28 and 16 meV, and the slope by 0.05 meV/K.", "In a first supercell, of 64 atoms, a phonon branch came out imaginary or nearly so between the calculated wave vectors, so the run was repeated in one of 128 atoms, whose result this is.", "In the first supercell the gap's shifts at a fixed lattice, at 0 and 300 K, were −310 and −423 meV, with a slope of −0.647 meV/K, and may be far off.", "In VASP's runs for the vibrations, the gap between the wave vectors of the ground state's edges is 2.42 eV before any shift.", "The remaining notes are on the crystal's structure and ground state.", "Without spin–orbit coupling, a wide gap in r²SCAN of an oxide of Bi is typically within about 10% of the measured edge of absorption."]}, "run_times": {"this_property": ["Our DFT code, r²SCAN single point (8 atoms, 80 k-points): 8 s on 4 vCPUs (Intel Xeon).", "Our DFT code, r²SCAN DFPT permittivity and Born charges with their ground state (8 atoms, 80 k-points, further k-points of its own for the field's response): 12 s on 16 vCPUs (AMD EPYC).", "The learned potential PET-OMAD, relaxation, and quasi-harmonic phonons in supercells (8-atom unit cell): 2.0 min on 4 vCPUs (AMD EPYC).", "The learned potential PET-MAD, relaxation, and quasi-harmonic phonons in supercells (8-atom unit cell): 2.3 min on 4 vCPUs (Intel Xeon)."]}}